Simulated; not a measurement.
{"formula": "Rb2TcH9", "space_group": "P-62m", "property": "refractive index and optical absorption", "method": {"name": "r²SCAN by independent particles, moved to HSE06's gap, without excitons, local fields, phonons or spin–orbit coupling", "program": "dft", "known_error": "In our tests on 54 crystals with direct gaps over 1.2 eV, it missed the refractive index measured below the gap by 3% on average, while Abbe numbers were about a quarter too high, and absorption near the edge was often only half the measured."}, "notes": ["The onsets share the error of HSE06's gap. In our tests on 19 crystals other than halides to which it gave over 6 eV, HSE06 missed the measured gap, mostly an edge of absorption, by 0.65 eV on average, and was usually too narrow.", "Coordinates of k are in the reciprocal axes of the conventional cell.", "The remaining notes are on the crystal's structure and ground state.", "The gap in r²SCAN is typically 20 to 30% too narrow, by our tests."], "values": {"refractive_index_at_long_wavelengths": 1.7, "electronic_permittivity": 2.9, "refractive_index_at_589_nm": 1.73, "birefringence_at_long_wavelengths": 0.001, "birefringence_at_589_nm": 0.0, "abbe_number": 36, "onset_of_direct_absorption_at_1_per_μm_eV": 6.17, "onset_above_band_gap_eV": 0.13, "onset_of_direct_absorption_at_10_per_μm_eV": 6.25, "direct_absorption_at_589_nm_per_μm": 0, "efficiency_of_an_ideal_solar_cell_0.5_μm_thick_by_direct_absorption_percent": 0.0}, "structure": {"cell": {"a": 9.925, "c": 5.768}, "sites": [["Rb", "3f", 0.4097, 0, 0], ["Rb", "3g", 0.7382, 0, 0.5], ["Tc", "1a", 0, 0, 0], ["Tc", "2d", "1/3", "2/3", 0.5], ["H", "3f", 0.8333, 0, 0], ["H", "6i", 0.1208, 0, 0.2034], ["H", "6k", 0.1513, 0.5215, 0.5], ["H", "12l", 0.2307, 0.6932, 0.2907]], "relaxed_in": "r²SCAN", "starting_structure": "a guess, made by putting other elements into another crystal's structure, and relaxing or resizing it with learned potentials"}, "ground_state": {"method": "r²SCAN", "program": "dft", "energy_above_hull_meV_per_atom": 0, "magnetic_order": "none"}, "notes_on_the_results": {"notes": ["Every transition is moved up by 0.75 eV, which makes the least direct gap 6.17 eV, as in HSE06. The band gap in HSE06 is 6.04 eV, and without phonons nothing is absorbed between the two.", "The transition across r²SCAN's least direct gap, at a point near k = (0.29, 0.28, 0), is weak: its Kane energy 2|p|²/m is 0.42 eV, as a mean over polarisations (0.63 across c and 0.00 along c). That is summed over the 3 transitions within about 0.03 eV of the lowest. The first transition at that point whose mean Kane energy is 1 eV or more lies 0.40 eV higher. But absorption is strong just above that gap, so the transition across the least direct gap doesn't describe the edge.", "The polarisations' onsets lie close together: their spread, from where one reaches 1 per μm to where all do, is 0.05 eV.", "Up to 13 eV, the mean ε₂, smoothed by 0.1 eV, has peaks of 4.0 at 7.3 eV, 5.6 at 7.8 eV and 3.0 at 10.1 eV."]}, "run_times": {"this_property": ["HSE06 single point with band energies (36 atoms, 16 k-points, bands at 5 k-points): 39 s on 16 vCPUs (AMD EPYC).", "r²SCAN single point with independent-particle optics (36 atoms, 45 k-points, 184 bands, k·p interpolation between the k-points): 3.3 min on 4 vCPUs (Intel Xeon).", "r²SCAN single point with independent-particle optics (36 atoms, 45 k-points, 1 k-point for the optics, 82 empty bands): 64 s on 4 vCPUs (Intel Xeon).", "Together these used 28 vCPU-minutes."]}}